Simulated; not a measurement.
{"formula": "Pb5Ti5O14", "space_group": "P1", "property": "point defect", "of": {"defect": "Ti vacancy", "site": ["Ti", "1a", 0.6155, 0.9598, 0.7982]}, "method": {"name": "r²SCAN supercell at one k-point, searched from several starting structures in PBEsol, corrected for its size, and set against HSE06's band edges", "program": "VASP 6.6.1, with our DFT code for the band edges and the permittivity, and pydefect 0.10.1 for the correction"}, "notes": ["Two or more of the vacancy's holes can bond the anions around it in many ways, and the search began from few of those. In our tests on cations' vacancies a wider one lowered some states by over 1 eV, and changed the stable charges of 25 of 38, mostly by adding a positive one low in the gap. So at the charges that hold that many holes the energy may be too high, and a stable charge or a level may be missing or wrong.", "Only the nearest neighbours are listed, so longer bonds may be left out."], "caution": "Some of these results are doubtful; see the notes after them.", "values": {"host_band_gap_eV": 1.38, "stable_charges": [2, 0, -2], "further_charges_may_be_stable": true, "transition_levels": [{"charges": "+2/0", "above_valence_band_eV": 0.53, "below_conduction_band_eV": 0.85}, {"charges": "0/-2", "above_valence_band_eV": 0.75, "below_conduction_band_eV": 0.63}], "formation_energy_with_fermi_level_at_valence_band_top_eV": {"+2": -3.78, "0": -2.72, "-2": -1.21}, "formation_energy_with_fermi_level_in_mid_gap_eV": -2.72, "growth_for_these_energies": {"favours_the_defect": "most", "chemical_potentials_from_elements_at_0_K_eV": {"Ti": -4.63}, "in_equilibrium_with": ["the phases into which the crystal would decompose, in its place", "elemental Pb", "solid PbTiO₃ from the Materials Project", "solid PbTi₃O₇ from the Materials Project"]}}, "structure": {"cell": {"a": 6.003, "b": 7.093, "c": 8.505, "alpha": 77.42, "beta": 72.6, "gamma": 82.58}, "sites": [["Pb", "1a", 0, 0, 0], ["Pb", "1a", 0.1799, 0.8269, 0.6375], ["Pb", "1a", 0.4112, 0.6271, 0.2199], ["Pb", "1a", 0.6113, 0.429, 0.8156], ["Pb", "1a", 0.8039, 0.2216, 0.4088], ["Ti", "1a", 0.0509, 0.5223, 0.0145], ["Ti", "1a", 0.226, 0.3504, 0.602], ["Ti", "1a", 0.4351, 0.1352, 0.2098], ["Ti", "1a", 0.6155, 0.9598, 0.7982], ["Ti", "1a", 0.8335, 0.7419, 0.4054], ["O", "1a", -0.0089, 0.2037, 0.6751], ["O", "1a", -0.0026, 0.6831, 0.1817], ["O", "1a", 0.0916, 0.5857, 0.4852], ["O", "1a", 0.1903, 0.4918, 0.7851], ["O", "1a", 0.2039, 0.9879, 0.285], ["O", "1a", 0.3009, 0.3761, 0.0868], ["O", "1a", 0.3989, 0.2881, 0.3832], ["O", "1a", 0.4219, 0.7766, 0.8882], ["O", "1a", 0.4803, 0.1863, 0.6861], ["O", "1a", 0.6016, 0.0802, 0.9836], ["O", "1a", 0.6103, 0.5847, 0.4809], ["O", "1a", 0.6917, 0.9776, 0.2868], ["O", "1a", 0.7962, 0.8851, 0.5879], ["O", "1a", 0.7973, 0.3976, 0.0805]], "relaxed_in": "r²SCAN", "starting_structure": "a calculated one from the Alexandria database"}, "ground_state": {"method": "r²SCAN", "program": "our DFT code", "energy_above_hull_meV_per_atom": 104, "magnetic_order": "none"}, "notes_on_the_results": {"notes": ["Its formation energy is below zero at every Fermi level, so either the crystal takes up this defect in bulk, or a competing phase that would limit it isn't listed.", "Charges from +2 to −2 were calculated, in a supercell of 72 atoms whose images lie 9.8 Å apart. There, at one mean-value k-point, away from Γ, VASP relaxed 18 defect structures with PBEsol, and then, with r²SCAN, the best at each charge that the defect held. A relaxation stops, often at its first step in the second functional, once it is predicted to gain under 4 meV more in the first or 8 meV in the second, and that gain is counted. One that runs out of steps may have up to 50 meV left. The size correction (after Kumagai and Oba) uses a static permittivity of 18 to 66 by axis. Of three sites it is on the one that is lowest at a charge of 0, by 0.22 and 1.67 eV in PBEsol. Its other charges were started only there, and on another site its levels may differ. Of the five sites that Ti has, only three were calculated.", "Aligned by the mean electrostatic potential, HSE06's valence-band top lies 0.13 eV below r²SCAN's, and its conduction-band bottom 0.55 eV above r²SCAN's, whose gap is 0.70 eV with the supercell's settings. These values leave out spin–orbit coupling, which widens the ground state's gap by 0.06 eV. Unless it is said below, a deep level stays put while those edges move, so its depth changes by that edge's shift.", "The level (+2/0) is where those two charges cross, but the charge +1 may be stable between them, since its electron might trap itself in so polar a crystal, and no distortion that would trap it was calculated. The charge of 0 may not be stable at all, since the state at a charge of +1 may lie lower. The level (0/−2) is where those two charges cross, but the charge −1 may be stable between them, since its hole might trap itself in so polar a crystal, and no distortion that would trap it was calculated. The charge of 0 may not be stable at all, since the state at a charge of −1 may lie lower.", "At a charge of 0, one O atom nearby moves 3.1 Å away from the site, and then has 2 Ti at 2.00 to 2.03 Å and 1 Pb at 2.43 Å. At a charge of +2, one O atom nearby moves 3.1 Å away from the site, and then has 2 Ti at 2.03 Å and 1 Pb at 2.40 Å. At a charge of −2, one O atom nearby moves 3.1 Å away from the site, and then has 2 Ti at 2.02 Å and 1 Pb at 2.43 Å.", "These energies put the crystal 104 meV per atom above its competing phases of other formulas, so it is taken as level with them, which narrows the chemical potentials' range or fixes them.", "These further numbers aren't settled. States at a charge of +1 and −1 aren't counted, since a carrier might trap itself more deeply. If they are counted, then by r²SCAN's own states, at +2, +1, 0, −1 and −2, the metastable (+2/+1) lies 0.66 eV above the valence-band top, and the metastable (−1/−2) lies 0.68 eV below the conduction-band bottom.", "O₂ is taken as no richer than at 1000 K and 1 bar, and all else is at 0 K. No growth is in equilibrium with so unstable a crystal. Its own atoms' chemical potentials are on average 0.10 eV higher than those that are used, and one element's may be many times that, which would shift the formation energies, but not the levels.", "The remaining notes are on the crystal's structure and ground state.", "At its size, the gap in r²SCAN is typically 20 to 40% too narrow, by our tests, and can be under half the real one."], "on_the_method": {"known_error": "This sort of defect wasn't checked systematically, but donors' levels deeper than 0.1 eV were 0.4 eV from measured ones on average, and anion vacancies' 0.6 eV; formation energies were 0.5 eV off for Schottky and Frenkel pairs, nearly all in halides, and a like calculation of neutral oxygen vacancies was 0.8 eV off."}}, "run_times": {"this_property": ["Our DFT code, r²SCAN single point (24 atoms, 32 k-points): 29 s on 4 vCPUs (AMD EPYC).", "Our DFT code, r²SCAN single point (24 atoms, 120 k-points): 26 s on 16 vCPUs (AMD EPYC).", "Our DFT code, HSE06 single point with band energies (24 atoms, 48 k-points, bands at 6 k-points): 5.8 min on 32 vCPUs (AMD EPYC).", "Our DFT code, r²SCAN single point with band energies (24 atoms, 60 k-points, bands at 4 k-points): 18 s on 16 vCPUs (AMD EPYC).", "Our DFT code, r²SCAN DFPT Γ-point phonons, permittivity and Born charges with their ground state (24 atoms, 75 k-points, further k-points of its own for the field's response): 4.3 min on 16 vCPUs (AMD EPYC).", "pydefect, finite-size charge corrections, 17 runs: 2 to 3 s each on 4 vCPUs (Intel Xeon), summing to 42 s.", "Its runs, timed or not, include those on the perfect crystal, and any on an element, but not those behind its hull of competing phases."]}}